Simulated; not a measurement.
{"material": "amorphous Ta₆₄Zr₂₆Al₁₀ oxide", "family": "optical oxide films and glasses", "design": {"base": "Ta", "second": "Al", "second_percent": 10, "third": "Zr", "third_percent": 26, "fourth": null, "fourth_percent": 0}, "nominal_atomic_percent": {"Al": 3.06, "O": 69.42, "Ta": 19.57, "Zr": 7.95}, "method": "One cell of this glass, which learned potentials quenched from the melt and DFT then relaxed. One cell's values scatter about the glass's. Springs kept the hot anions from pairing. So fast a quench leaves more disorder than a real glass has, and the composition may really crystallise or unmix. VASP then calculated the cells in r²SCAN+rVV10 at one k-point, without spin. A learned potential proposes how the ions follow a strain or a field, and directions in which it slides are pinned. That can leave one cell's modulus a fifth too high. The moduli are Voigt's averages, an upper bound. Neighbours are counted within 1.32 times the cation's usual distance to its three nearest anions, and their means are over the cations. The mean bond length averages each kind of bond's median. The formation energy is from the elements' crystals and molecules, with no correction. The electrons' responses are plain r²SCAN's. The spectrum is of independent electrons on a finer mesh, with the empty bands raised by HSE06's shift. Tauc's line is fitted where α is 30,000 to 200,000 per cm, and no gap is given where it ends well below the cells' lowest transitions. The index is at 633 nm, from ε∞ in a finite field, with that spectrum's dispersion.", "check_against_measurements": {"summary": "Against measurements on dense films and bulk glasses of oxides and oxynitrides, this method's mean error, and its root-mean-square error in a change, were: density 1% low and 5% (45 cases); Young's modulus 18% low and 21% (29 cases); index 1% high and 3% (34 cases); dielectric constant κ 3% low and 37% (76 cases); Tauc gap 13% low and 23% (31 cases, and 1 with no value). Over amorphous materials of all sorts, they were 1% high and 2% for 50 bond lengths, and 1% high and 13% for 53 coordination numbers. No formation energy or thermal conductivity was compared.", "properties": {"density": {"bar": "met", "least_change_taken_as_resolved": "12%"}, "Young's modulus": {"bar": "missed, with an error in a change of 21% (23% among films), against a bar of 11% and 64% for predicting no change", "least_change_taken_as_resolved": "26%"}, "refractive index": {"bar": "missed, with an error in a change of 4.1% among films, against a bar of 3.5% and 19% for predicting no change", "least_change_taken_as_resolved": "7%"}, "dielectric constant κ": {"bar": "missed, with an error in a change of 37% (45% among films), against a bar of 15% and 90% for predicting no change", "least_change_taken_as_resolved": "57%"}, "Tauc gap": {"bar": "missed, with an error in a change of 23%, against a bar of 9% and 39% for predicting no change", "least_change_taken_as_resolved": "26%"}, "mean bond length": {"bar": "missed, with an error in a change of 2.7% among films, against a bar of 2% and 22% for predicting no change", "least_change_taken_as_resolved": "4%"}, "mean coordination number": {"bar": "missed, with an error in a change of 13% (15% among films), against a bar of 10% and 69% for predicting no change", "least_change_taken_as_resolved": "17%"}}}, "atoms_in_the_cell": {"Al": 3, "O": 68, "Ta": 19, "Zr": 8}, "density_g_per_cm3": 6.766, "youngs_modulus_gpa": 103.969, "mean_coordination": 5.733, "mean_bond_length_angstrom": 1.995, "formation_energy_ev_per_atom": -3.172, "static_dielectric_constant": 17.627, "refractive_index": 2.076, "tauc_gap_ev": 4.7, "bulk_modulus_gpa": 86.503, "shear_modulus_gpa": 39.998, "electronic_dielectric_constant": 4.149, "hse06_gap_between_levels_at_gamma_ev": 4.718, "failures": [], "structure_from_the_learned_potential": {"cubic_cell_side_angstrom": 10.957, "positions_angstrom": {"Al": [[7.63, 0.482, 8.752], [7.099, 7.26, 10.12], [7.704, 8.618, 3.952]], "O": [[5.396, 3.224, 2.407], [2.74, 8.307, 5.034], [1.564, 6.645, 2.441], [6.885, 6.145, 1.94], [2.871, 10.474, 10.121], [6.19, 7.869, 8.748], [8.918, 1.465, 9.39], [2.237, 1.747, 2.504], [1.399, 3.609, 6.248], [4.572, 5.377, 8.665], [2.874, 8.729, 1.106], [6.044, 5.918, 10.654], [8.888, 7.804, 2.617], [1.467, 5.928, 5.055], [0.69, 8.979, 3.328], [1.27, 6.554, 10.531], [0.049, 8.63, 6.027], [9.991, 5.882, 4.174], [7.632, 4.388, 4.315], [2.529, 4.229, 3.595], [6.253, 8.444, 0.367], [3.689, 7.565, 9.911], [0.0, 3.501, 3.216], [3.793, 3.066, 6.335], [9.104, 9.732, 4.374], [4.825, 10.819, 0.902], [4.271, 7.407, 2.781], [1.603, 10.833, 5.543], [10.054, 10.912, 6.346], [7.036, 1.143, 2.111], [10.702, 0.68, 3.324], [5.876, 2.46, 4.856], [4.271, 5.105, 1.131], [6.986, 9.489, 5.447], [3.613, 1.977, 0.28], [0.878, 0.638, 0.638], [10.411, 4.679, 9.561], [8.759, 7.451, 10.694], [0.391, 5.84, 7.554], [7.348, 6.882, 4.275], [4.763, 0.377, 5.342], [8.392, 10.091, 7.876], [7.002, 1.057, 7.116], [3.387, 8.561, 7.415], [4.049, 0.404, 7.677], [7.827, 5.601, 9.054], [6.719, 9.482, 2.754], [1.48, 3.943, 0.959], [10.14, 2.412, 0.677], [8.288, 6.076, 6.416], [10.808, 10.536, 9.219], [9.6, 3.894, 7.209], [6.422, 0.141, 9.961], [6.539, 3.341, 10.679], [5.239, 2.39, 8.578], [6.466, 4.155, 6.902], [8.589, 10.179, 0.678], [4.796, 5.051, 4.8], [9.466, 7.776, 8.177], [10.095, 5.601, 1.649], [1.01, 8.472, 8.328], [5.6, 6.952, 6.432], [3.133, 5.976, 6.823], [3.103, 10.142, 3.154], [8.168, 1.352, 4.599], [0.264, 8.798, 0.474], [7.926, 3.878, 2.068], [0.729, 2.39, 8.965]], "Ta": [[5.144, 1.784, 6.608], [3.077, 4.595, 5.458], [9.478, 8.571, 0.982], [0.285, 5.187, 0.185], [0.364, 3.878, 7.718], [8.115, 10.86, 5.867], [10.287, 9.428, 7.738], [0.344, 1.989, 2.16], [2.633, 8.276, 3.081], [6.502, 5.549, 5.594], [8.431, 5.697, 3.013], [7.096, 2.515, 3.502], [6.659, 10.448, 1.215], [4.616, 7.182, 8.077], [10.638, 1.315, 10.082], [6.242, 4.486, 1.143], [0.68, 5.33, 3.444], [9.265, 5.914, 7.898], [0.059, 10.163, 4.57]], "Zr": [[6.137, 4.292, 8.92], [4.661, 7.263, 0.806], [4.489, 0.807, 9.748], [3.38, 10.147, 5.976], [1.657, 7.381, 6.626], [1.924, 8.617, 10.169], [3.373, 3.4, 1.783], [2.848, 0.051, 1.311]]}}, "structure_relaxed_by_dft": {"cubic_cell_side_angstrom": 10.941, "positions_angstrom": {"Al": [[7.614, 0.49, 8.724], [7.125, 7.231, 10.107], [7.671, 8.618, 3.954]], "O": [[5.391, 3.223, 2.421], [2.718, 8.306, 5.016], [1.528, 6.608, 2.39], [6.855, 6.151, 1.937], [2.874, 10.472, 10.108], [6.226, 7.834, 8.722], [8.904, 1.474, 9.346], [2.235, 1.741, 2.505], [1.368, 3.609, 6.212], [4.579, 5.358, 8.658], [2.877, 8.706, 1.103], [6.045, 5.9, 10.641], [8.873, 7.776, 2.648], [1.484, 5.943, 5.019], [0.632, 8.926, 3.29], [1.333, 6.556, 10.484], [0.023, 8.593, 6.008], [9.972, 5.819, 4.197], [7.598, 4.402, 4.316], [2.506, 4.21, 3.588], [6.256, 8.439, 0.342], [3.732, 7.569, 9.899], [10.917, 3.469, 3.214], [3.775, 3.083, 6.352], [9.077, 9.705, 4.393], [4.825, 10.823, 0.914], [4.239, 7.369, 2.799], [1.587, 10.809, 5.548], [10.038, 10.892, 6.329], [7.04, 1.151, 2.105], [10.672, 0.649, 3.323], [5.889, 2.474, 4.878], [4.269, 5.095, 1.128], [6.92, 9.501, 5.41], [3.6, 1.99, 0.273], [0.873, 0.626, 0.639], [10.448, 4.68, 9.56], [8.769, 7.439, 10.734], [0.368, 5.841, 7.517], [7.32, 6.884, 4.28], [4.738, 0.407, 5.306], [8.366, 10.085, 7.845], [6.977, 1.065, 7.109], [3.389, 8.544, 7.407], [4.052, 0.4, 7.667], [7.85, 5.591, 9.077], [6.717, 9.461, 2.724], [1.47, 3.947, 0.977], [10.101, 2.391, 0.682], [8.251, 6.092, 6.418], [10.794, 10.517, 9.199], [9.568, 3.879, 7.223], [6.432, 0.138, 9.955], [6.567, 3.328, 10.672], [5.234, 2.396, 8.571], [6.459, 4.159, 6.9], [8.624, 10.161, 0.699], [4.771, 5.052, 4.793], [9.441, 7.772, 8.207], [10.074, 5.622, 1.65], [1.011, 8.458, 8.29], [5.571, 6.974, 6.4], [3.121, 5.962, 6.837], [3.054, 10.115, 3.153], [8.166, 1.368, 4.595], [0.295, 8.784, 0.426], [7.933, 3.889, 2.074], [0.731, 2.372, 8.95]], "Ta": [[5.134, 1.802, 6.591], [3.055, 4.594, 5.456], [9.518, 8.558, 1.026], [0.319, 5.226, 0.197], [0.36, 3.87, 7.712], [8.087, 10.844, 5.857], [10.269, 9.409, 7.723], [0.333, 1.958, 2.158], [2.595, 8.242, 3.057], [6.476, 5.552, 5.58], [8.425, 5.721, 3.015], [7.101, 2.529, 3.5], [6.671, 10.443, 1.189], [4.628, 7.166, 8.074], [10.612, 1.309, 10.068], [6.244, 4.482, 1.143], [0.674, 5.288, 3.428], [9.255, 5.911, 7.879], [0.056, 10.122, 4.572]], "Zr": [[6.154, 4.277, 8.912], [4.679, 7.25, 0.825], [4.486, 0.814, 9.734], [3.381, 10.142, 5.969], [1.662, 7.374, 6.603], [1.954, 8.613, 10.117], [3.375, 3.388, 1.787], [2.847, 0.047, 1.311]]}}, "run_times": ["melt and quench on the learned potential PET-MAD-S 1.6 (with VASP's single points, to correct its pressure), 6 runs (98 to 102 atoms): 7,141 to 7,590 s each on 4 vCPUs (AMD EPYC).", "r²SCAN+rVV10 relaxation in VASP, 6 runs (98 to 102 atoms): 334 to 824 s each on 16 vCPUs (AMD EPYC, Intel Xeon).", "r²SCAN response to a field in VASP, 4 runs (98 atoms): 1,769 to 2,023 s each on 16 vCPUs (AMD EPYC).", "r²SCAN+rVV10 force constants in VASP, 4 runs (98 atoms): 444 to 860 s each on 16 vCPUs (AMD EPYC, Intel Xeon).", "r²SCAN+rVV10 elastic constants in VASP, 6 runs (98 to 102 atoms): 707 to 1,344 s each on 16 vCPUs (AMD EPYC, Intel Xeon).", "HSE06 levels in VASP, 4 runs (98 atoms): 200 to 258 s each on 16 vCPUs (AMD EPYC, Intel Xeon).", "r²SCAN optical spectrum in VASP, 4 runs (98 atoms): 554 to 793 s each on 16 vCPUs (AMD EPYC)."]}